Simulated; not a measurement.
{"formula": "La2NTeF", "space_group": "I-4m2", "property": "phonon spectrum", "method": {"name": "harmonic phonons by finite displacements in r²SCAN", "program": "The DFT code for the forces and phonopy 4.13 for the interpolation, with our own scripts for the force constants and sums", "known_error": "In our tests of r²SCAN on insulators without moments, the highest optical frequency at Γ, without any longitudinal shift, was typically 1.3% from the measured one (91 crystals) and the entropy at 298 K 1.2% (62), with nine in ten within about 6 and 4%, but one soft polar mode was 30% too low."}, "notes": ["The force constants are from frozen waves at 10 distinct wavevectors, on a superlattice that is at least 11 Å across.", "The LO–TO splitting is from Born charges and ε∞ found by perturbation theory with r²SCAN.", "The optical frequencies at Γ are without the shift of the longitudinal modes.", "The sums over the modes are given whether or not the crystal survives to each temperature, and leave out anharmonicity and thermal expansion.", "An instability between the calculated wavevectors could be missed, as could a weak one to a uniform strain.", "The Debye temperature is that of a Debye spectrum with the same mean frequency, and can lie far from the usual one, which rests on the sound waves.", "The dispersion's lines are in the reciprocal axes of the conventional cell, and run from Γ up to the wave that doubles the primitive cell. A point with * is interpolated, which is least sure for the lowest branches, and can make a real mode imaginary. At ζ = 0 the longitudinal modes have their shift for that direction.", "Wavevectors q are in the reciprocal axes of the conventional cell.", "The values leave out spin–orbit coupling.", "The remaining notes are on the crystal's structure and ground state.", "The gap in r²SCAN is typically 20 to 30% too narrow, by our tests.", "With spin–orbit coupling a gap in r²SCAN is usually too narrow, so it needn't be nearer the real one than the gap without."], "values": {"has_imaginary_modes": false, "highest_frequency_cm-1": 525, "optical_frequencies_at_gamma_cm-1": [66, 66, 92, 92, 92, 187, 260, 284, 284, 398, 398, 423], "highest_longitudinal_frequency_at_gamma_cm-1": 524, "frequencies_at_zone_boundary_cm-1": {"q = (0, 0, 1)": [30, 30, 60, 60, 84, 92, 92, 93, 181, 262, 286, 286, 398, 398, 525], "q = (1/2, 0, 1/2)": [55, 59, 80, 85, 87, 102, 105, 170, 183, 268, 332, 345, 352, 401, 477], "q = (1/2, 1/2, 0)": [77, 83, 94, 95, 107, 113, 131, 177, 195, 266, 285, 286, 289, 488, 498]}, "dispersion_cm-1": {"(ζ, 0, 0)": {"ζ = 0": [0, 0, 0, 66, 87, 92, 92, 115, 187, 260, 284, 375, 397, 423, 444], "ζ = 1/4*": [42, 46, 62, 80, 87, 97, 107, 140, 176, 263, 303, 362, 384, 391, 482], "ζ = 1/2": [55, 59, 78, 80, 91, 105, 105, 167, 185, 268, 332, 345, 352, 401, 477], "ζ = 3/4*": [51, 60, 67, 70, 85, 92, 95, 152, 168, 264, 300, 359, 383, 400, 470], "ζ = 1": [30, 30, 60, 60, 84, 92, 92, 93, 181, 262, 286, 286, 398, 398, 525]}, "(ζ, ζ, 0)": {"ζ = 0": [0, 0, 0, 66, 87, 92, 92, 115, 187, 260, 284, 375, 397, 423, 444], "ζ = 1/8*": [26, 40, 57, 72, 88, 97, 100, 125, 180, 261, 282, 371, 379, 442, 448], "ζ = 1/4": [54, 70, 80, 84, 86, 105, 115, 152, 177, 262, 278, 347, 351, 467, 467], "ζ = 3/8*": [78, 79, 87, 93, 94, 114, 123, 174, 188, 264, 277, 307, 316, 482, 489], "ζ = 1/2": [77, 83, 94, 95, 107, 113, 131, 177, 195, 266, 285, 286, 289, 488, 498]}, "(0, 0, ζ)": {"ζ = 0": [0, 0, 0, 66, 66, 92, 92, 120, 187, 261, 284, 284, 397, 397, 524], "ζ = 1/4*": [10, 10, 25, 66, 66, 92, 92, 118, 186, 261, 284, 284, 398, 398, 524], "ζ = 1/2": [20, 20, 49, 64, 64, 92, 92, 113, 184, 261, 285, 285, 398, 398, 524], "ζ = 3/4*": [27, 27, 61, 61, 70, 92, 92, 104, 182, 262, 286, 286, 398, 398, 524], "ζ = 1": [30, 30, 60, 60, 84, 92, 92, 93, 181, 262, 286, 286, 398, 398, 525]}}, "density_of_states": {"bin_width_cm-1": 40, "percent_of_modes": [1, 19, 25, 4, 10, 0, 7, 8, 8, 5, 3, 5, 4, 0]}, "mean_frequency_cm-1": 205, "mean_frequency_by_element_cm-1": {"La": 123, "N": 386, "Te": 82, "F": 314}, "debye_temperature_of_the_mean_frequency_K": 394, "widest_gap_cm-1": 65, "branch_groups": [{"branches": 9, "range_cm-1": [0, 195], "kinetic_energy_percent": {"La": 64, "Te": 33}}, {"branches": 1, "range_cm-1": [260, 268], "kinetic_energy_percent": {"F": 88}}, {"branches": 5, "range_cm-1": [276, 525], "kinetic_energy_percent": {"N": 57, "F": 39}}], "zero_point_energy_meV_per_atom": 38.2, "vibrational_free_energy_meV_per_atom": {"50 K": 37, "100 K": 33, "200 K": 14, "298 K": -15, "600 K": -146, "1000 K": -378}, "vibrational_entropy_J_per_K_mol_atoms": {"50 K": 4.6, "100 K": 12.3, "200 K": 24.3, "298 K": 32.8, "600 K": 49.2, "1000 K": 61.7}, "isochoric_heat_capacity_J_per_K_mol_atoms": {"50 K": 8.1, "100 K": 14.2, "200 K": 20.1, "298 K": 22.4, "600 K": 24.2, "1000 K": 24.7}, "isochoric_specific_heat_at_298_K_J_per_g_K": 0.255, "mean_on_site_force_constant_N_per_m": {"La": 156, "N": 130, "Te": 54, "F": 118}, "rms_displacement_along_one_axis_at_298_K_Å": {"La": 0.086, "N": 0.088, "Te": 0.103, "F": 0.094}, "rms_displacement_along_one_axis_at_0_K_Å": {"La": 0.035, "N": 0.059, "Te": 0.042, "F": 0.057}, "rms_displacement_by_axis_at_298_K_Å": {"La": {"c": 0.084, "perpendicular to c": 0.087}, "N": {"c": 0.096, "perpendicular to c": 0.084}, "Te": {"c": 0.104, "perpendicular to c": 0.102}, "F": {"c": 0.112, "perpendicular to c": 0.084}}}, "structure": {"cell": {"a": 4.139, "c": 13.339}, "sites": [["La", "4e", 0, 0, 0.3449], ["N", "2c", 0, 0.5, 0.25], ["Te", "2a", 0, 0, 0], ["F", "2d", 0, 0.5, 0.75]], "relaxed_in": "r²SCAN", "starting_structure": "a calculated one from the Alexandria database"}, "ground_state": {"method": "r²SCAN", "program": "dft", "energy_above_hull_meV_per_atom": 79, "magnetic_order": "none"}, "notes_on_the_results": {"notes": ["The zone's boundary is listed only where a wave doubles the cell. The softest mode there has 90% of its kinetic energy on La, and moves the atoms mostly perpendicular to c. La moves furthest.", "The remaining notes are on the crystal's structure and ground state.", "The crystal lies 79 meV per atom above another structure of this formula, one from our own calculations in space group Cmme."]}, "run_times": {"this_property": ["r²SCAN single point, 27 runs: from 9 s (5 atoms, 256 k-points) to 38 s (10 atoms, 128 k-points) on 4 vCPUs (AMD EPYC), summing to 13 min.", "r²SCAN single point, 27 runs (20 atoms, 64 k-points): 19 to 28 s each on 16 vCPUs (AMD EPYC), summing to 11 min.", "r²SCAN DFPT permittivity and Born charges with their ground state (5 atoms, 147 k-points, further k-points of its own for the field's response): 41 s on 4 vCPUs (AMD EPYC).", "phonopy, phonon spectrum and thermal properties from given force constants (5 atoms): 2 s on 4 vCPUs (AMD EPYC).", "phonopy, phonon density of states from given force constants (5 atoms): 1 s on 4 vCPUs (Intel Xeon).", "phonopy, phonon dispersion from given force constants (5 atoms): 1 s on 4 vCPUs (Intel Xeon).", "Together these used 3.8 vCPU-hours."]}}